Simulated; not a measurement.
{"series": "Wet etching by H₂O₂, keeping its O–O bond, with 3 further water molecules: In(OH)₂(H₂O) bound to a metal through O", "what_changes": "the group that leaves", "about": "These values are gathered from the members' own records, and the series may have further members that aren't given here. A pair of members is compared in the methods that have both. The methods disagree on it if two put it in opposite orders, each by more than any stated margin, and it's otherwise too close to tell if one is within that margin. Signs are counted likewise. A percentage is null where the mean size is within the margin. Agreement between methods doesn't show that they're right.", "quantities": [{"quantity": "the free-energy barrier at 25 °C, in kJ/mol, as the largest rise from the separate reactants, their complex or an intermediate", "methods_and_checks": ["Each cluster is a free molecule, whose name gives the bond that breaks after a dash, or as atoms 1 and 2 of its SMILES, and one step's rate isn't a film's etch rate. The functionals' values are def2-TZVPD single points by PySCF 2.15.1, in SMD water unless another continuum is named, on B3LYP-D4's structures, which a learned potential proposed, and with B3LYP-D4's vibrations. Any CCSD(T) is Psi4 1.11's DLPNO, with MP2's correction to the basis limit and ωB97M-V's solvation. The separate reactants are the cluster alone, and the etchant with its waters, each at 1 mol/L but for water, which is pure. Every method's barrier is along the path whose top is the lowest found by ωB97M-V, though it may start from a minimum beside that path, and every method's highest free energy is on that same path, which needn't be the lowest by the other methods. These calculations missed their check against measurements. ωB97M-V's barriers are 13 kJ/mol (17%) off on average for molecules in water, and order 49 of 53 clearly different pairs rightly, but its differences are about as far off as the measured ones are large. Against films' etch rates it's 27 kJ/mol (30%) off for Si, Ge and their compounds, and 44 (54%) too low for metals' oxides. It orders only 24 of 35 clear pairs of films rightly, and wrongly makes nitride faster than silica in dilute HF, and Ge slower than Si in H₂O₂.", "A metal starts with at most four neighbours here, fewer than it has in many solids, and so may react far more easily than its film. Its levels include its uptake of water, which is taken to be fast, so they aren't like for like with a nonmetal's. It can take up only the case's own few waters, which it shares with any second metal, so it may still have too few."], "members": [{"member": "In(OH)₂(H₂O)–OIn(OH)₂(H₂O)", "note": "Binding first. The cluster's form has OH(In) and OH(In)(In) in place of the named form's O(In)(In) and OH₂(In), since none was found that is clearly lower by ωB97M-V.", "ωB97M-V": 38.4, "PBE0-D3(BJ)": 35.5, "r²SCAN-D4": 37.0, "LC-ωPBE-D3(BJ)": 38.9, "ωB97M-V in C-PCM": 40.7}, {"member": "In(OH)₂(H₂O)–OGa(OH)₂(H₂O)", "note": "Binding first. The cluster's form has OH(Ga) and OH(Ga)(In) in place of the named form's O(Ga)(In) and OH₂(Ga), since none was found that is clearly lower by ωB97M-V.", "ωB97M-V": 39.4, "PBE0-D3(BJ)": 44.0, "r²SCAN-D4": 37.2, "LC-ωPBE-D3(BJ)": 44.1, "ωB97M-V in C-PCM": 37.8}, {"member": "In(OH)₂(H₂O)–OZn(OH)(H₂O)₂", "note": "Binding first. The cluster's form has OH(In) and OH(In)(Zn) in place of the named form's O(In)(Zn) and OH₂(In), since none was found that is clearly lower by ωB97M-V.", "ωB97M-V": 30.9, "PBE0-D3(BJ)": 35.9, "r²SCAN-D4": 30.2, "LC-ωPBE-D3(BJ)": 37.0, "ωB97M-V in C-PCM": 27.7}, {"member": "In(OH)₂(H₂O)–OSn(OH)₃", "note": "Binding first.", "ωB97M-V": 52.2, "PBE0-D3(BJ)": 52.7, "r²SCAN-D4": 48.2, "LC-ωPBE-D3(BJ)": 52.4, "ωB97M-V in C-PCM": 49.8}], "agreement": {"margin": 4.0, "all methods": {"on_each_member's_sign": {"agree": 4, "disagree": 0}, "on_each_pair's_order": {"agree": 4, "disagree": 0, "too_close_to_tell": 2}}, "PBE0-D3(BJ) against ωB97M-V": {"on_each_member's_sign": {"agree": 4, "disagree": 0}, "on_each_pair's_order": {"agree": 4, "disagree": 0, "too_close_to_tell": 2}, "mean_difference": 1.8, "mean_absolute_difference_as_percent_of_the_mean_size": 8.1, "mean_absolute_difference_in_changes_between_members_as_percent_of_their_mean_size": 42.8}, "r²SCAN-D4 against ωB97M-V": {"on_each_member's_sign": {"agree": 4, "disagree": 0}, "on_each_pair's_order": {"agree": 5, "disagree": 0, "too_close_to_tell": 1}, "mean_difference": -2.07, "mean_absolute_difference_as_percent_of_the_mean_size": 5.2, "mean_absolute_difference_in_changes_between_members_as_percent_of_their_mean_size": 16.5}, "LC-ωPBE-D3(BJ) against ωB97M-V": {"on_each_member's_sign": {"agree": 4, "disagree": 0}, "on_each_pair's_order": {"agree": 4, "disagree": 0, "too_close_to_tell": 2}, "mean_difference": 2.88, "mean_absolute_difference_as_percent_of_the_mean_size": 7.1, "mean_absolute_difference_in_changes_between_members_as_percent_of_their_mean_size": 33.7}, "ωB97M-V in C-PCM against ωB97M-V": {"on_each_member's_sign": {"agree": 4, "disagree": 0}, "on_each_pair's_order": {"agree": 5, "disagree": 0, "too_close_to_tell": 1}, "mean_difference": -1.23, "mean_absolute_difference_as_percent_of_the_mean_size": 5.9, "mean_absolute_difference_in_changes_between_members_as_percent_of_their_mean_size": 26.7}}}, {"quantity": "the path's highest free energy above the separate reactants at 25 °C, in kJ/mol", "methods_and_checks": ["Each cluster is a free molecule, whose name gives the bond that breaks after a dash, or as atoms 1 and 2 of its SMILES, and one step's rate isn't a film's etch rate. The functionals' values are def2-TZVPD single points by PySCF 2.15.1, in SMD water unless another continuum is named, on B3LYP-D4's structures, which a learned potential proposed, and with B3LYP-D4's vibrations. Any CCSD(T) is Psi4 1.11's DLPNO, with MP2's correction to the basis limit and ωB97M-V's solvation. The separate reactants are the cluster alone, and the etchant with its waters, each at 1 mol/L but for water, which is pure. Every method's barrier is along the path whose top is the lowest found by ωB97M-V, though it may start from a minimum beside that path, and every method's highest free energy is on that same path, which needn't be the lowest by the other methods. These calculations missed their check against measurements. ωB97M-V's barriers are 13 kJ/mol (17%) off on average for molecules in water, and order 49 of 53 clearly different pairs rightly, but its differences are about as far off as the measured ones are large. Against films' etch rates it's 27 kJ/mol (30%) off for Si, Ge and their compounds, and 44 (54%) too low for metals' oxides. It orders only 24 of 35 clear pairs of films rightly, and wrongly makes nitride faster than silica in dilute HF, and Ge slower than Si in H₂O₂.", "A metal starts with at most four neighbours here, fewer than it has in many solids, and so may react far more easily than its film. Its levels include its uptake of water, which is taken to be fast, so they aren't like for like with a nonmetal's. It can take up only the case's own few waters, which it shares with any second metal, so it may still have too few."], "members": [{"member": "In(OH)₂(H₂O)–OIn(OH)₂(H₂O)", "ωB97M-V": -14.6, "PBE0-D3(BJ)": -5.1, "r²SCAN-D4": -32.8, "LC-ωPBE-D3(BJ)": -7.4, "ωB97M-V in C-PCM": -33.1}, {"member": "In(OH)₂(H₂O)–OGa(OH)₂(H₂O)", "ωB97M-V": -6.7, "PBE0-D3(BJ)": 3.9, "r²SCAN-D4": -21.9, "LC-ωPBE-D3(BJ)": 3.6, "ωB97M-V in C-PCM": -29.3}, {"member": "In(OH)₂(H₂O)–OZn(OH)(H₂O)₂", "ωB97M-V": 18.1, "PBE0-D3(BJ)": 26.8, "r²SCAN-D4": -0.2, "LC-ωPBE-D3(BJ)": 29.7, "ωB97M-V in C-PCM": 1.4}, {"member": "In(OH)₂(H₂O)–OSn(OH)₃", "ωB97M-V": -40.7, "PBE0-D3(BJ)": -28.0, "r²SCAN-D4": -59.0, "LC-ωPBE-D3(BJ)": -35.8, "ωB97M-V in C-PCM": -52.7}], "agreement": {"margin": 4.0, "all methods": {"on_each_member's_sign": {"agree": 2, "disagree": 0, "too_close_to_tell": 2}, "on_each_pair's_order": {"agree": 5, "disagree": 0, "too_close_to_tell": 1}}, "PBE0-D3(BJ) against ωB97M-V": {"on_each_member's_sign": {"agree": 3, "disagree": 0, "too_close_to_tell": 1}, "on_each_pair's_order": {"agree": 6, "disagree": 0}, "mean_difference": 10.4, "mean_absolute_difference_as_percent_of_the_mean_size": 51.8, "mean_absolute_difference_in_changes_between_members_as_percent_of_their_mean_size": 7.1}, "r²SCAN-D4 against ωB97M-V": {"on_each_member's_sign": {"agree": 3, "disagree": 0, "too_close_to_tell": 1}, "on_each_pair's_order": {"agree": 6, "disagree": 0}, "mean_difference": -17.5, "mean_absolute_difference_as_percent_of_the_mean_size": 87.4, "mean_absolute_difference_in_changes_between_members_as_percent_of_their_mean_size": 5.1}, "LC-ωPBE-D3(BJ) against ωB97M-V": {"on_each_member's_sign": {"agree": 3, "disagree": 0, "too_close_to_tell": 1}, "on_each_pair's_order": {"agree": 6, "disagree": 0}, "mean_difference": 8.5, "mean_absolute_difference_as_percent_of_the_mean_size": 42.4, "mean_absolute_difference_in_changes_between_members_as_percent_of_their_mean_size": 12.6}, "ωB97M-V in C-PCM against ωB97M-V": {"on_each_member's_sign": {"agree": 3, "disagree": 0, "too_close_to_tell": 1}, "on_each_pair's_order": {"agree": 5, "disagree": 0, "too_close_to_tell": 1}, "mean_difference": -17.5, "mean_absolute_difference_as_percent_of_the_mean_size": 87.1, "mean_absolute_difference_in_changes_between_members_as_percent_of_their_mean_size": 18.2}}}, {"quantity": "the free energy of the whole reaction with the neutral reagent, between separate molecules with no explicit water at 25 °C, in kJ/mol", "methods_and_checks": ["Each cluster is a free molecule, whose name gives the bond that breaks after a dash, or as atoms 1 and 2 of its SMILES, and one step's rate isn't a film's etch rate. The functionals' values are def2-TZVPD single points by PySCF 2.15.1, in SMD water unless another continuum is named, on B3LYP-D4's structures, which a learned potential proposed, and with B3LYP-D4's vibrations. Any CCSD(T) is Psi4 1.11's DLPNO, with MP2's correction to the basis limit and ωB97M-V's solvation. The separate reactants are the cluster alone, and the etchant with its waters, each at 1 mol/L but for water, which is pure.", "Against eight measured equilibria, ωB97M-V's net reactions are 28 kJ/mol (109%) too favourable for the four in which HF replaces a borate's OH, and 6 (47%) off on average for the rest."], "members": [{"member": "In(OH)₂(H₂O)–OIn(OH)₂(H₂O)", "note": "The form of [OH][In]([OH])(<-[OH2])[O][In]([OH])([OH])<-[OH2] that is used has OH(In) and OH(In)(In) in place of the named form's O(In)(In) and OH₂(In), since none was found that is clearly lower by ωB97M-V.", "ωB97M-V": 43.7, "PBE0-D3(BJ)": 47.5, "r²SCAN-D4": 45.9, "LC-ωPBE-D3(BJ)": 47.7, "CCSD(T)": 43.4, "ωB97M-V in C-PCM": 53.2}, {"member": "In(OH)₂(H₂O)–OGa(OH)₂(H₂O)", "note": "The form of [OH][Ga]([OH])(<-[OH2])[O][In]([OH])([OH])<-[OH2] that is used has OH(Ga) and OH(Ga)(In) in place of the named form's O(Ga)(In) and OH₂(Ga), since none was found that is clearly lower by ωB97M-V.", "ωB97M-V": 46.4, "PBE0-D3(BJ)": 49.6, "r²SCAN-D4": 47.9, "LC-ωPBE-D3(BJ)": 50.0, "CCSD(T)": 44.5, "ωB97M-V in C-PCM": 55.3}, {"member": "In(OH)₂(H₂O)–OZn(OH)(H₂O)₂", "note": "The form of [OH][Zn](<-[OH2])(<-[OH2])[O][In]([OH])([OH])<-[OH2] that is used has OH(In) and OH(In)(Zn) in place of the named form's O(In)(Zn) and OH₂(In), since none was found that is clearly lower by ωB97M-V.", "ωB97M-V": 71.1, "PBE0-D3(BJ)": 77.2, "r²SCAN-D4": 73.7, "LC-ωPBE-D3(BJ)": 77.2, "CCSD(T)": 68.5, "ωB97M-V in C-PCM": 92.7}, {"member": "In(OH)₂(H₂O)–OSn(OH)₃", "ωB97M-V": 11.8, "PBE0-D3(BJ)": 13.7, "r²SCAN-D4": 10.5, "LC-ωPBE-D3(BJ)": 15.4, "CCSD(T)": 16.4, "ωB97M-V in C-PCM": 17.1}], "agreement": {"margin": 4.0, "all methods": {"on_each_member's_sign": {"agree": 4, "disagree": 0}, "on_each_pair's_order": {"agree": 5, "disagree": 0, "too_close_to_tell": 1}}, "PBE0-D3(BJ) against ωB97M-V": {"on_each_member's_sign": {"agree": 4, "disagree": 0}, "on_each_pair's_order": {"agree": 5, "disagree": 0, "too_close_to_tell": 1}, "mean_difference": 3.75, "mean_absolute_difference_as_percent_of_the_mean_size": 8.7, "mean_absolute_difference_in_changes_between_members_as_percent_of_their_mean_size": 7.3}, "r²SCAN-D4 against ωB97M-V": {"on_each_member's_sign": {"agree": 4, "disagree": 0}, "on_each_pair's_order": {"agree": 5, "disagree": 0, "too_close_to_tell": 1}, "mean_difference": 1.25, "mean_absolute_difference_as_percent_of_the_mean_size": 4.4, "mean_absolute_difference_in_changes_between_members_as_percent_of_their_mean_size": 6.9}, "LC-ωPBE-D3(BJ) against ωB97M-V": {"on_each_member's_sign": {"agree": 4, "disagree": 0}, "on_each_pair's_order": {"agree": 5, "disagree": 0, "too_close_to_tell": 1}, "mean_difference": 4.33, "mean_absolute_difference_as_percent_of_the_mean_size": 10.0, "mean_absolute_difference_in_changes_between_members_as_percent_of_their_mean_size": 4.4}, "CCSD(T) against ωB97M-V": {"on_each_member's_sign": {"agree": 4, "disagree": 0}, "on_each_pair's_order": {"agree": 5, "disagree": 0, "too_close_to_tell": 1}, "mean_difference": -0.05, "mean_absolute_difference_as_percent_of_the_mean_size": 5.4, "mean_absolute_difference_in_changes_between_members_as_percent_of_their_mean_size": 12.8}, "ωB97M-V in C-PCM against ωB97M-V": {"on_each_member's_sign": {"agree": 4, "disagree": 0}, "on_each_pair's_order": {"agree": 5, "disagree": 0, "too_close_to_tell": 1}, "mean_difference": 11.3, "mean_absolute_difference_as_percent_of_the_mean_size": 26.2, "mean_absolute_difference_in_changes_between_members_as_percent_of_their_mean_size": 27.4}}}]}